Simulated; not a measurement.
{"formula": "Sc7Ga3N2", "space_group": "Cmmm", "property": "surface energy and work function", "of": {"face": "(1 0 0)", "termination": "Sc7Ga3N2, with Sc7Ga3N2 at 2.19 Å beneath it as cut"}, "method": {"name": "r²SCAN on a slab", "program": "dft", "known_error": "In our r²SCAN tests, work functions were 0.2 eV too low on average and up to 0.7 (37 faces of 16 crystals), and five elements' mean surface energies within 21% of measurement; compounds' are untested."}, "notes": ["The surface stress is rough: in our test on one face of a metal, it went from 0.8 to 1.9 N/m with the mesh and the thickness.", "The cut breaks 21.2 Sc–Ga (3.04 to 3.07 Å), 19.1 Sc–Sc (3.07 to 3.16 Å), 4.2 Sc–N (2.19 Å) and 2.1 Ga–Ga (3.31 Å) bonds per nm², for the two new faces together.", "The slab is bare and stoichiometric. A learned potential (PET-OMat) chose its cut and starting positions, from which r²SCAN relaxed it. A reconstruction may have been missed, and no other thickness was tried."], "structure": {"cell": {"a": 4.383, "b": 21.988, "c": 4.283}, "sites": [["Sc", "2a", 0, 0, 0], ["Sc", "4i", 0, 0.2011, 0], ["Sc", "4i", 0, 0.3966, 0], ["Sc", "4j", 0, 0.0974, 0.5], ["Ga", "2c", 0.5, 0, 0.5], ["Ga", "4j", 0, 0.3065, 0.5], ["N", "4i", 0, 0.0996, 0]], "relaxed_in": "r²SCAN", "starting_structure": "a guess, made by putting other elements into a known structure and scaling its cell", "slab": {"atoms": 60, "thickness_A": 11.0, "surface_cell": {"a": 4.28, "b": 21.99, "gamma": 90.0}}}, "values": {"surface_energy_J_per_m2": 1.36, "work_function_eV": 3.21, "tensile_surface_stress_averaged_over_directions_N_per_m": 2.0, "outer_atoms_move_out_from_slab_middle_A": {"Sc": {"least": -0.08, "greatest": 0.12}, "N": 0.05, "Ga": -0.27}}, "ground_state": {"method": "r²SCAN", "program": "dft", "energy_above_hull_meV_per_atom": 53, "magnetic_order": "none"}, "run_times": {"this_property": ["The learned potential PET-OMat, first guess at the structure, which DFT may not use (12 atoms): 10 s on 4 vCPUs (Intel Xeon).", "The learned potential PET-OMat, screening and relaxations of candidate slabs, 3 runs (at most 112 atoms): from 25 s (1 face) to 3.0 min (15 faces) on 16 vCPUs (AMD EPYC), summing to 4.4 min.", "r²SCAN relaxation in a fixed cell, 5 runs (cell with vacuum): from 30 s (12 atoms, 81 k-points, 4 steps) to 46 min (72 atoms, 20 k-points, 7 steps) on 16 vCPUs (Intel Xeon), summing to 93 min.", "r²SCAN single point (12 atoms, 169 k-points, cell with vacuum): 51 s on 4 vCPUs (Intel Xeon).", "r²SCAN single point, 8 runs: from 22 s (12 atoms, 1,014 k-points) to 13 min (72 atoms, 35 k-points, cell with vacuum) on 16 vCPUs, summing to 25 min.", "Together these used 33 vCPU-hours.", "These runs were for 5 cuts of its faces together."]}}